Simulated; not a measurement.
{"formula": "Mg2CrV3O11", "space_group": "P-1", "property": "effective masses", "method": {"name": "r²SCAN+U without spin–orbit coupling or phonons, as the bare bands' conductivity masses, averaged over each edge's carriers at 300 K", "program": "The DFT code and BoltzTraP2 26.3.1"}, "notes": ["A carrier's mass is the harmonic mean over directions.", "The distance to the next band is the least at one k-point, among the states within 0.1 eV of the edge.", "The moments are held in their order, which a real crystal may have lost at 300 K. Another order, even of nearly the same energy, can halve or double a heavy mass.", "Values are capped at 50 mₑ. A heavier mass is only rough, and the interpolation's noise can make it far too light.", "These masses can depend strongly on the U, and with the same U two codes differed by a quarter in one of our tests. Real carriers in such a crystal may hop as small polarons, which are left out.", "The remaining notes are on the crystal's structure and ground state.", "In our tests on oxides, the gap in r²SCAN with a U missed measured ones by 0.5 eV on average, and was about as often too wide as too narrow.", "r²SCAN+U can choose the wrong magnetic order, or give one to a crystal that really has none."], "caution": "Some of these results are doubtful; see the notes after them.", "values": {"electron_mass_mₑ": 6.6, "electron_masses_by_direction_mₑ": {"at 9° from [1−10]": 3.8, "at 13° from [110]": 6.1, "at 3° from the normal to the ab plane": 41}, "electron_density_of_states_mass_mₑ": 6.5, "effective_density_of_conduction_states_at_300_K_per_cm3": 4.2e+20, "distance_to_the_next_conduction_band_of_its_spin_eV": 0.01, "hole_mass_mₑ": "over 50", "hole_masses_by_direction_mₑ": {"at 11° from the normal to the bc plane": 40, "at 10° from [011]": "over 50", "at 21° from [01−1]": "over 50"}, "hole_density_of_states_mass_mₑ": 20, "effective_density_of_valence_states_at_300_K_per_cm3": 2.2e+21, "distance_to_the_next_valence_band_of_its_spin_eV": 0.0}, "structure": {"cell": {"a": 6.404, "b": 6.803, "c": 10.067, "alpha": 97.47, "beta": 103.43, "gamma": 101.78}, "sites": [["Mg", "2i", 0.1835, 0.3803, 0.3394], ["Mg", "2i", 0.2302, 0.9924, 0.728], ["Cr", "2i", 0.3084, 0.3246, 0.9911], ["V", "2i", 0.2596, 0.8292, 0.0353], ["V", "2i", 0.3087, 0.9276, 0.3804], ["V", "2i", 0.3269, 0.5141, 0.7144], ["O", "2i", 0.0016, 0.2798, 0.9804], ["O", "2i", 0.1155, 0.0655, 0.3366], ["O", "2i", 0.1567, 0.6817, 0.7235], ["O", "2i", 0.197, 0.6827, 0.3461], ["O", "2i", 0.2572, 0.2982, 0.7873], ["O", "2i", 0.2805, 0.0287, 0.9441], ["O", "2i", 0.3074, 0.4338, 0.5496], ["O", "2i", 0.3724, 0.9867, 0.568], ["O", "2i", 0.3745, 0.6222, 0.9911], ["O", "2i", 0.3896, 0.3705, 0.2045], ["O", "2i", 0.3926, 0.9352, 0.2025]], "relaxed_in": "r²SCAN+U (U = 1 eV on Cr and 1 eV on V)", "starting_structure": "a calculated one from the Open Quantum Materials Database"}, "ground_state": {"method": "r²SCAN+U", "program": "dft", "energy_above_hull_meV_per_atom": 3, "magnetic_order": "antiferromagnetic"}, "notes_on_the_results": {"notes": ["Holes: 40.0 mₑ at 11° from the normal to the bc plane, 94 at 10° from [011] and 1800 at 21° from [01−1], with a harmonic mean of 83. Their density-of-states mass, with all bands and valleys, is 19.5 mₑ. At the edge's own wavevector, the next band of its spin lies 0.06 eV lower. Among the states within 0.1 eV of the edge, that vertical distance falls to zero.", "The magnetic cell is twice as large as the crystal's primitive cell. That folds the bands, so the next band can be the same one, brought from another wavevector.", "The interpolation failed our checks on a uniform k-mesh of 84 points, so these masses are from one of 200, with any finer points near the band edges."], "on_the_method": {"known_error": "We have no test on magnets or on bands as narrow as its electrons' and holes', whose masses depend strongly on the functional and the U, and whose real carriers often hop as small polarons."}}, "run_times": {"this_property": ["r²SCAN+U single point with band energies, 23 runs (68 atoms, 60 k-points, spin-polarised): from 1.8 min (bands at 2 k-points) to 6.7 min (bands at 160 k-points) on 16 vCPUs (AMD EPYC), summing to 1.9 h.", "BoltzTraP2, band interpolation and Boltzmann transport, 2 runs (68 atoms, 32 bands): 13 s (275 irreducible k-points) and 27 s (1,349 irreducible k-points) on 4 vCPUs (AMD EPYC).", "Together these used 31 vCPU-hours."]}}